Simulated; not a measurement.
{"material": "amorphous La₅₉Hf₄₁ oxide", "nominal_atomic_percent": {"Hf": 15.16, "La": 21.81, "O": 63.03}, "how_its_cells_were_made": "The learned potential PET-MAD-S 1.6 cooled 6 melts of about 100 atoms (starting temperature 4300 to 4500 K) at 95 to 290 K/ps, with its pressure corrected to DFT's, to 45% of their starting temperature, and then to 300 K in a few ps. VASP, in r²SCAN+rVV10 without spin, then relaxed each glass's atoms and volume at 0 K. Springs kept the hot anions from pairing. So fast a quench leaves more disorder than a real glass has, and the composition may really crystallise or unmix.", "cell": "Number 2 of 6. One cell's values scatter about the glass's.", "atoms_in_the_cell": {"Hf": 15, "La": 22, "O": 63}, "structure": {"method": "A learned potential's quench, last relaxed in r²SCAN+rVV10 by our DFT code.", "cubic_cell_side_angstrom": 11.517, "positions_angstrom": {"Hf": [[10.74, 0.37, 7.54], [10.92, 9.62, 10.99], [9.97, 1.28, 10.39], [4.81, 2.13, 9.73], [9.7, 11.21, 4.65], [4.69, 10.69, 7.29], [1.37, 0.86, 10.72], [4.39, 3.3, 4.76], [4.59, 7.08, 5.48], [1.73, 8.77, 8.77], [5.41, 8.31, 1.77], [7.11, 2.27, 0.09], [8.07, 2.17, 3.26], [1.72, 10.64, 6.02], [6.11, 7.81, 8.04]], "La": [[7.57, 8.5, 4.76], [8.19, 10.6, 1.6], [10.63, 7.55, 3.21], [10.39, 3.86, 1.34], [5.15, 11.42, 3.56], [0.64, 0.23, 2.37], [2.55, 6.11, 2.66], [0.19, 2.97, 4.82], [4.27, 5.81, 10.78], [9.92, 4.16, 8.78], [0.68, 6.53, 11.28], [8.01, 7.05, 10.93], [7.56, 1.71, 6.72], [4.06, 10.36, 11.21], [7.39, 10.57, 9.6], [3.19, 2.8, 1.37], [5.91, 4.62, 7.58], [9.13, 5.42, 5.51], [10.12, 8.38, 7.56], [1.31, 5.78, 6.55], [2.34, 2.51, 7.76], [6.5, 5.19, 2.85]], "O": [[0.34, 10.61, 4.49], [6.7, 2.56, 9.35], [8.98, 2.96, 10.91], [10.13, 1.38, 5.8], [3.97, 1.82, 3.43], [1.65, 10.34, 10.23], [3.98, 0.7, 8.45], [10.23, 6.0, 7.54], [0.4, 10.22, 7.53], [5.26, 3.25, 0.05], [2.56, 3.63, 5.57], [0.14, 8.59, 1.04], [0.36, 1.21, 9.02], [6.62, 3.09, 4.23], [2.92, 9.69, 7.45], [7.92, 8.4, 8.83], [0.41, 3.75, 7.53], [5.16, 5.16, 5.3], [2.56, 7.31, 9.84], [5.54, 0.6, 10.93], [8.2, 3.97, 7.12], [9.37, 10.52, 6.5], [2.75, 7.03, 4.85], [7.07, 6.83, 6.47], [0.01, 2.37, 11.34], [9.97, 10.8, 9.39], [8.28, 0.55, 11.22], [9.76, 7.75, 5.37], [8.43, 6.59, 3.34], [6.29, 6.3, 9.43], [3.69, 7.43, 1.13], [1.14, 0.94, 6.41], [0.91, 2.5, 2.67], [4.11, 3.92, 8.92], [4.45, 6.69, 7.46], [2.4, 0.47, 0.94], [9.07, 9.1, 11.48], [7.74, 0.43, 4.52], [6.63, 9.58, 2.93], [2.48, 4.94, 0.48], [6.88, 1.12, 1.9], [11.42, 8.2, 9.68], [9.35, 1.63, 8.46], [6.27, 6.52, 0.91], [11.1, 11.48, 0.24], [5.16, 2.54, 6.47], [10.02, 5.61, 10.93], [4.22, 10.01, 1.96], [6.59, 11.33, 7.52], [9.8, 0.85, 2.86], [5.48, 7.32, 3.62], [4.12, 4.46, 2.91], [0.96, 7.82, 7.22], [5.48, 8.93, 6.2], [2.81, 2.14, 10.41], [0.14, 5.81, 1.94], [5.22, 9.46, 8.94], [9.54, 3.51, 3.77], [11.48, 5.37, 4.79], [6.27, 9.21, 0.14], [3.66, 11.13, 5.49], [7.87, 3.49, 1.64], [9.37, 9.62, 3.41]]}}, "density": {"method": "The volume that VASP's r²SCAN+rVV10 gave after the learned potential's quench.", "known_error": "It was 4% from the measured density (root mean square) in 45 oxide glasses and dense films.", "g_per_cm3": 7.33}, "thermal_conductivity": {"method": "Calculated by the harmonic theory of Allen and Feldman, in r²SCAN+rVV10 without spin, by our plane-wave PAW DFT code. That relaxed the cell's atoms again at its volume, to 0.003 eV/Å, and found its force constants by perturbation theory, at 500 eV and Γ. They were interpolated to 4×4×4 wavevectors, with the long-ranged forces of the Born charges. A mode's diffusivity sums its couplings to the others by the heat flux, and we gave that sum's delta function a Gaussian's standard deviation of 0.9 meV, which is four spacings of the lower half of the modes. The modes have Bose–Einstein statistics, and the structure is frozen at every temperature. Anharmonicity, the long free paths of sound waves, any electrons' heat and a film's interfaces are left out.", "known_error": "It usually reads low, and it failed its check on films. For about 55 bulk oxide glasses at room temperature, it gave a median 0.8 of the measured value, and 0.65 to 1.1 for eight in ten. About a quarter of those were measured as diffusivities, which we multiplied by our own heat capacities. For 19 oxide and nitride films the median was 0.8 too, but that range was 0.5 to 1.6, and it predicted the changes between one laboratory's films no better than assuming none. In–Zn and In–Ga–Zn oxides read 0.45 to 0.75, and no oxide of Hf or Zr could be checked. Other temperatures are nearly unchecked, and the cold values can be much lower still, as Si₃N₄'s was at 100 K.", "cautions": ["Some of these results are doubtful; see the notes after them."], "at_300_k_w_per_m_k": 0.735, "along_x_y_and_z_at_300_k_w_per_m_k": [0.711, 0.727, 0.768], "by_temperature_w_per_m_k": {"100 K": 0.408, "150 K": 0.541, "200 K": 0.633, "250 K": 0.694, "300 K": 0.735, "400 K": 0.784, "500 K": 0.81, "600 K": 0.825}, "notes_on_the_results": {"cautions": ["In this cell, some interpolated modes away from Γ are imaginary, and are left out."]}}, "dielectric_response": {"method": "Perturbation theory in r²SCAN+rVV10 by our DFT code, on a shifted 2×2×2 mesh, with the ions' part from the harmonic modes at Γ. One soft mode can dominate that part in a cell.", "known_error": "These weren't themselves checked against measurements. In 356 oxide cells both constants were a median 2% above those of a method in VASP, whose static constant erred by about 25% against measured oxides. That one was 1.6 to 1.8 times too high for five of nine films with much La or Zr, and only 0.4 to 0.6 of the four highest measured constants, those of Nb₂O₅, SrTa₂O₆, LaLuO₃ and a bismuth borate.", "electronic_dielectric_constant": 4.22, "static_dielectric_constant": 23.2, "mean_born_charges_e": {"Hf": 4.75, "La": 4.13, "O": -2.57}}, "notes_on_the_results": {"remarks": ["1 of the 6 melts showed Bragg peaks at first, and ended amorphous only when cooled again, faster."]}, "run_times": ["r²SCAN+rVV10 relaxation, perturbation theory with a field and Allen–Feldman sums in our DFT code (100 atoms): 843 s on 16 vCPUs (AMD EPYC)."]}